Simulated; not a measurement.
{"formula": "SrLa2Sn9", "space_group": "P4/mmm", "property": "optical response and colour of a metal", "method": {"name": "r²SCAN", "program": "dft", "known_error": "In our tests on 21 metals, its reflectance near 633 nm missed the measured one by 4 percentage points in the median, but by 19 to 28 in copper, TiN and AuAl₂, and in an earlier test by 38 in VN."}, "notes": ["The spectrum is that of independent particles, without local fields or spin–orbit coupling. The free electrons' damping isn't calculated, but taken as 0.1 eV. The transitions between bands are smeared by 0.1 eV, and their lifetimes, which would smooth peaks and dips, are left out.", "A reflectance is a flat surface's at normal incidence, and the colour is that of its mirror reflection in daylight. They and ε are means over polarisations. The film is free-standing and has that mean ε, and the sunlight is AM1.5G. The sphere is far smaller than the wavelength, and a value for a range is a mean over photon energy.", "r²SCAN misplaces the f levels of La, so the transitions from or to them are unreliable.", "The lowest plasmon is taken as the first energy at which ε₁ rises through zero with an ε₂ under 2, or under 5 if that zero is sharp. The strongest peak of energy loss can lie far higher. Over 8 eV ε₁ often grazes zero, so the plasmon can be many eV wide, and another zero could have counted. Its energy hasn't been tested against measurement.", "The remaining notes are on the crystal's structure and ground state.", "r²SCAN puts grey tin, the reference for Sn, about 0.1 eV per atom too far below white tin, the metal (against the real difference in Mehl et al., arXiv:2010.07168). So a metal's formation energy can be about 0.1 eV too high for each Sn atom, as our fit to measured intermetallics also finds, with a wide scatter. That changes its energy above the hull only where elemental Sn is a competing phase."], "values": {"unscreened_plasma_energy_of_free_electrons_eV": 6.18, "least_unscreened_plasma_energy_over_polarisations_eV": 6.11, "polarisation_of_plasmon_and_onset": "none, as they are those of the mean ε", "lowest_plasmon_eV": 13.27, "interband_onset_eV": null, "reflectance_percent": {"450 nm": 69, "550 nm": 74, "633 nm": 77, "650 nm": 77}, "permittivity_at_633_nm": {"ε1": -22, "ε2": 21}, "interband_ε2": {"0.5 eV": 71, "0.75 eV": 66, "1 eV": 65, "1.25 eV": 46, "1.5 eV": 35, "2 eV": 19, "3 eV": 9.6, "5 eV": 5.4}, "plasmonic_quality_−ε1/ε2_at_633_nm": 1.1, "colour_CIELAB": {"L*": 89, "a*": 1, "b*": 4, "C*": 4}, "sunlight_absorbed_by_an_opaque_piece_percent": 23, "daylight_through_a_10_nm_film_percent": 21, "width_of_hyperbolic_range_eV": 0.0, "absorption_of_a_small_sphere_in_water_um2_per_um3": {"400 to 700 nm": 13, "700 to 1350 nm": 2.4}, "mean_interband_ε2_from_800_to_2500_nm": 56}, "structure": {"cell": {"a": 4.798, "c": 14.524}, "sites": [["Sr", "1a", 0, 0, 0], ["La", "2g", 0, 0, 0.3352], ["Sn", "1c", 0.5, 0.5, 0], ["Sn", "2e", 0, 0.5, 0.5], ["Sn", "2h", 0.5, 0.5, 0.3329], ["Sn", "4i", 0, 0.5, 0.1675]], "relaxed_in": "r²SCAN", "starting_structure": "a calculated one from the Alexandria database"}, "ground_state": {"method": "r²SCAN", "program": "dft", "energy_above_hull_meV_per_atom": 26, "magnetic_order": "none"}, "notes_on_the_results": {"notes": ["The free electrons' plasma energy is 6.18 eV (6.1 across c and 6.3 along c). With the transitions between bands, the lowest plasmon lies at 13.27 eV, where the mean ε₁ rises through zero and ε₂, with the free electrons' part, is 0.22.", "The mean ε₂ of the transitions between bands is already over 1 at 0.3 eV, the lowest energy that is looked at, so no onset is given. A clear window, in which it stays under 1 just above the plasmon, is looked for only where the plasmon lies under 5 eV.", "The absorption of a small sphere of it in water has no strong, clear peak between 0.5 and 5 eV, but rises to 98 μm² per μm³ by 5 eV. The sphere's plasmon needs ε₁ near −3.5 and a small ε₂."]}, "run_times": {"this_property": ["r²SCAN single point with independent-particle optics (12 atoms, 243 k-points, 201 bands, k·p interpolation between the k-points): 3.5 min on 4 vCPUs (Intel Xeon)."]}}